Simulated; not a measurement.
{"material": "amorphous Ge₃₆Se₃₆Te₂₈", "family": "infrared chalcogenide glasses", "design": {"base": "Te", "second": "Ge", "second_percent": 36, "third": "Se", "third_percent": 36, "fourth": null, "fourth_percent": 0}, "nominal_atomic_percent": {"Ge": 36.0, "Se": 36.0, "Te": 28.0}, "method": "One cell of this glass, which learned potentials quenched from the melt and DFT then relaxed. One cell's values scatter about the glass's. The melts were cooled under a load, which was chosen to bring six trial glasses near their measured densities. So fast a quench leaves more disorder than a real glass has, and the composition may really crystallise or unmix. VASP then calculated the cells in r²SCAN+rVV10 at one k-point, without spin. A cell counts as relaxed if no force is over 0.15 eV/Å. A learned potential proposes how the ions follow a strain or a field, and directions in which it slides are pinned. That can leave one cell's modulus a fifth too high. The moduli are Voigt's averages, an upper bound. Neighbours are counted within 0.4 Å of the sum of their covalent radii but not across four-membered rings, and their means are over the atoms. The mean bond length averages each kind of bond's median. The formation energy is from the elements' crystals and molecules, whose runs had their own cutoff and k-meshes, with no correction. The electrons' responses are plain r²SCAN's. The spectrum is of independent electrons on a finer mesh, with the empty bands raised by HSE06's shift. Tauc's line is fitted where α is 100,000 to 400,000 per cm. The index is at 1550 nm, from that spectrum alone. The index leaves out the defects' absorption, below the Tauc gap or under 0.25 eV in r²SCAN. A nearly gapless cell's index can be a fifth from the others'.", "check_against_measurements": {"summary": "Against measurements on chalcogenide films and glasses, this method's mean error, and its root-mean-square error in a change, were: density 3% low and 4% (32 cases, and 1 with no value); Young's modulus 14% low and 20% (32 cases); index 7% high and 11% (18 cases); dielectric constant κ 4% high and 24% (8 cases, and 2 with no value); Tauc gap 22% low and 29% (27 cases). Over amorphous materials of all sorts, they were 1% high and 2% for 50 bond lengths, and 1% high and 13% for 53 coordination numbers. Between like materials the Tauc gap did no better than predicting no change. There were too few cases to judge dielectric constant κ. No formation energy or thermal conductivity was compared.", "properties": {"density": {"bar": "met", "least_change_taken_as_resolved": "10%"}, "Young's modulus": {"bar": "missed, with an error in a change of 20%, against a bar of 13% and 44% for predicting no change", "least_change_taken_as_resolved": "22%"}, "refractive index": {"bar": "missed, with an error in a change of 11%, against a bar of 3.5% and 22% for predicting no change", "least_change_taken_as_resolved": "13%"}, "mean bond length": {"bar": "missed, with an error in a change of 2.7% among films, against a bar of 2% and 22% for predicting no change", "least_change_taken_as_resolved": "4%"}, "mean coordination number": {"bar": "missed, with an error in a change of 13% (15% among films), against a bar of 10% and 69% for predicting no change", "least_change_taken_as_resolved": "17%"}}, "failed": {"Tauc gap, between like materials": "an error in a change of 29%, against a bar of 9% and 24% for predicting no change"}}, "atoms_in_the_cell": {"Ge": 36, "Se": 36, "Te": 28}, "density_g_per_cm3": 4.859, "youngs_modulus_gpa": 23.297, "mean_coordination": 2.76, "mean_bond_length_angstrom": 2.513, "formation_energy_ev_per_atom": -0.084, "static_dielectric_constant": 16.135, "refractive_index": 3.329, "tauc_gap_ev": 0.91, "bulk_modulus_gpa": 17.4, "shear_modulus_gpa": 9.123, "electronic_dielectric_constant": 9.865, "hse06_gap_between_levels_at_gamma_ev": 1.018, "failures": [], "structure_from_the_learned_potential": {"cubic_cell_side_angstrom": 14.592, "positions_angstrom": {"Ge": [[0.628, 13.831, 5.702], [13.607, 3.894, 1.931], [10.648, 3.38, 5.604], [8.318, 1.051, 8.505], [13.286, 12.549, 4.682], [4.314, 10.857, 2.321], [4.118, 5.948, 7.142], [2.114, 13.647, 13.759], [9.34, 12.911, 11.076], [1.779, 2.72, 0.046], [9.864, 4.178, 10.329], [3.937, 3.542, 13.708], [6.92, 4.113, 5.958], [10.966, 1.686, 2.103], [5.276, 8.228, 4.153], [13.682, 2.044, 6.846], [3.322, 10.238, 5.878], [4.795, 0.704, 1.481], [14.12, 8.904, 5.028], [11.445, 12.861, 3.025], [4.414, 13.561, 6.794], [6.794, 6.432, 3.206], [3.529, 6.453, 11.694], [7.484, 4.276, 11.423], [3.026, 10.693, 13.447], [10.78, 13.765, 14.163], [6.925, 6.251, 13.941], [6.716, 12.441, 13.717], [7.6, 11.813, 7.77], [9.844, 9.775, 13.634], [12.687, 8.124, 11.729], [11.609, 6.63, 0.62], [5.135, 3.619, 4.293], [12.154, 5.678, 8.876], [0.283, 7.749, 12.773], [10.608, 10.454, 5.583]], "Se": [[9.384, 13.348, 8.589], [14.154, 1.119, 9.007], [5.626, 1.941, 14.248], [10.076, 10.922, 3.309], [8.165, 4.277, 13.815], [12.594, 12.981, 0.925], [1.138, 0.256, 11.991], [1.396, 4.149, 1.883], [11.774, 1.163, 5.852], [12.097, 11.957, 6.649], [2.293, 0.527, 1.13], [9.134, 12.147, 0.15], [4.785, 1.307, 3.833], [12.666, 4.515, 14.449], [6.603, 12.982, 5.987], [6.051, 13.317, 1.451], [10.348, 1.493, 14.394], [0.98, 1.567, 5.474], [14.219, 10.716, 3.467], [1.253, 5.66, 12.589], [10.131, 3.653, 3.078], [6.361, 10.23, 3.605], [12.299, 4.252, 10.747], [9.804, 14.538, 3.219], [3.946, 12.755, 12.545], [3.033, 8.826, 3.598], [8.22, 5.953, 5.101], [4.439, 1.257, 7.376], [8.751, 9.886, 6.981], [6.157, 4.337, 2.315], [11.53, 13.5, 11.889], [13.317, 1.598, 2.402], [9.881, 5.525, 8.283], [0.268, 7.026, 3.732], [1.338, 11.7, 0.259], [10.212, 1.873, 9.591]], "Te": [[3.024, 4.944, 4.988], [2.862, 12.94, 4.694], [12.542, 10.411, 13.153], [6.104, 10.984, 9.719], [14.33, 2.084, 13.135], [2.221, 6.511, 8.809], [0.966, 9.724, 7.053], [8.278, 1.878, 5.926], [12.751, 8.221, 9.158], [7.639, 14.568, 12.124], [12.597, 5.567, 3.643], [1.407, 3.885, 9.168], [5.94, 4.475, 8.315], [11.712, 8.1, 5.686], [3.952, 3.73, 11.134], [5.331, 8.206, 6.787], [9.149, 10.322, 11.065], [4.29, 6.046, 14.477], [8.014, 7.708, 1.271], [13.988, 4.664, 7.111], [4.958, 9.473, 0.007], [6.945, 6.953, 11.454], [5.929, 0.65, 9.505], [1.773, 9.525, 11.488], [10.609, 6.945, 12.645], [13.799, 8.626, 0.465], [3.639, 11.904, 8.67], [0.335, 13.332, 8.271]]}}, "structure_relaxed_by_dft": {"cubic_cell_side_angstrom": 14.559, "positions_angstrom": {"Ge": [[0.62, 13.901, 5.736], [13.711, 3.933, 1.862], [10.502, 3.553, 5.341], [7.77, 1.31, 8.684], [13.26, 12.635, 4.688], [4.302, 10.812, 2.301], [4.269, 5.855, 7.118], [2.181, 13.528, 13.714], [9.272, 12.895, 11.065], [1.873, 2.62, 0.026], [9.887, 4.133, 10.339], [4.026, 3.445, 13.685], [7.007, 3.988, 5.805], [11.025, 1.833, 1.92], [5.262, 8.196, 4.116], [13.686, 2.194, 6.775], [3.315, 10.18, 5.911], [4.819, 0.627, 1.562], [14.06, 8.943, 4.952], [11.489, 12.975, 2.976], [4.262, 13.485, 7.046], [6.752, 6.406, 3.145], [3.551, 6.467, 11.796], [7.507, 4.372, 11.268], [2.918, 10.523, 13.389], [10.865, 13.759, 14.071], [6.845, 6.22, 13.86], [6.742, 12.22, 13.851], [7.575, 11.873, 7.876], [9.763, 9.72, 13.582], [12.555, 7.994, 11.638], [11.547, 6.488, 0.64], [5.157, 3.598, 4.231], [12.156, 5.593, 8.735], [0.199, 7.648, 12.67], [10.563, 10.577, 5.571]], "Se": [[9.172, 13.54, 8.69], [14.058, 1.284, 8.985], [5.76, 1.947, 14.416], [10.01, 11.106, 3.318], [8.119, 4.258, 13.691], [12.688, 12.996, 0.888], [1.381, 0.268, 11.917], [1.535, 4.074, 1.862], [11.705, 1.398, 5.918], [12.043, 12.058, 6.653], [2.343, 0.407, 1.136], [9.239, 12.11, 0.127], [4.563, 1.309, 3.866], [12.844, 4.553, 14.317], [6.427, 12.98, 6.142], [6.128, 13.254, 1.572], [10.483, 1.542, 14.172], [1.02, 1.645, 5.44], [14.149, 10.776, 3.42], [1.253, 5.606, 12.576], [10.275, 3.91, 2.672], [6.373, 10.204, 3.544], [12.367, 4.263, 10.654], [9.837, 0.087, 3.032], [4.013, 12.556, 12.574], [3.039, 8.816, 3.528], [8.141, 6.01, 5.059], [4.084, 1.09, 7.847], [8.74, 9.974, 6.985], [6.238, 4.275, 2.251], [11.528, 13.395, 11.791], [13.354, 1.648, 2.339], [9.936, 5.17, 8.084], [0.361, 7.042, 3.777], [1.271, 11.628, 0.223], [9.676, 1.744, 10.232]], "Te": [[3.098, 4.984, 4.934], [2.84, 12.886, 4.817], [12.464, 10.338, 13.073], [6.135, 10.788, 9.776], [14.409, 1.957, 13.082], [2.463, 6.503, 8.866], [0.909, 9.653, 7.014], [8.381, 1.907, 5.395], [12.536, 8.181, 9.058], [7.501, 14.374, 12.352], [12.708, 5.576, 3.6], [1.461, 3.923, 9.133], [6.086, 4.298, 8.219], [11.624, 8.177, 5.549], [4.055, 3.801, 11.124], [5.36, 8.19, 6.758], [9.163, 10.3, 10.97], [4.254, 5.941, 14.531], [7.918, 7.729, 1.182], [14.148, 4.789, 7.06], [4.798, 9.262, 0.003], [6.861, 7.058, 11.414], [5.573, 0.362, 10.049], [1.614, 9.501, 11.384], [10.489, 6.868, 12.642], [13.642, 8.587, 0.411], [3.592, 11.56, 8.702], [0.342, 13.49, 8.317]]}}, "run_times": ["melt and quench on a learned NEP in LAMMPS, and an anneal on PET-MAD-S 1.6, 6 runs (100 atoms): 686 to 739 s each on 4 vCPUs (Intel Xeon).", "r²SCAN+rVV10 relaxation in VASP, 6 runs (100 atoms): 507 to 1,423 s each on 16 vCPUs (AMD EPYC, Intel Xeon).", "r²SCAN response to a field in VASP, 4 runs (100 atoms): 1,499 to 2,865 s each on 16 vCPUs (AMD EPYC, Intel Xeon).", "r²SCAN+rVV10 force constants in VASP, 4 runs (100 atoms): 507 to 1,142 s each on 16 vCPUs (AMD EPYC, Intel Xeon).", "r²SCAN+rVV10 elastic constants in VASP, 6 runs (100 atoms): 715 to 1,315 s each on 16 vCPUs (AMD EPYC, Intel Xeon).", "HSE06 levels in VASP, 4 runs (100 atoms): 202 to 286 s each on 16 vCPUs (AMD EPYC, Intel Xeon).", "r²SCAN optical spectrum in VASP, 4 runs (100 atoms): 506 to 719 s each on 16 vCPUs (AMD EPYC)."]}